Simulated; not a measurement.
{"reaction": "SbI2 → SbI + I", "what": "Loss of I from antimony diiodide as a radical, in the gas", "about": "Each species is calculated as one uncharged molecule in vacuum, in its lowest form found, whatever its form in a real solid, liquid or vapour. Molecules are chosen to fill series, and some have never been made.", "series": ["Loss of I from MI2 as a radical, in the gas", "Loss of X from SbX2 as a radical, in the gas", "Loss of I from SbIₙ as a radical, in the gas"], "method": {"program": "The DFT code, in Gaussian basis sets, with all electrons and scalar relativity (X2C).", "structures": "Shapes, conformers and spins were searched with the learned potential OrbMol-v2. The lowest few of each spin were then relaxed in PBE0-D3(BJ), which also gave the harmonic vibrations. That used x2c-TZVPPall on C and H, and the energies' basis on other atoms.", "energies": "Single points on those structures, each with a search for lower electronic states, in x2c-TZVPPall (quadruple zeta from K on) with added diffuse functions, and with no counterpoise correction. Open shells are unrestricted, and so is a singlet where that lowers it. Each species has the spin that is lowest in ωB97M-V, which is the main method. ωB97M(2) is a double hybrid.", "CCSD(T)": "On restricted Hartree–Fock orbitals, in x2c-TZVPPall, plus MP2's change on going to x2c-QZVPPall with added diffuse functions. Hf to Hg instead have cc-pwCVTZ-PP and cc-pwCVQZ-PP, with core potentials. The valence is correlated, with any shells just under it, and the rest is frozen. It isn't extrapolated to a complete basis.", "thermal_terms": "An ideal gas at 1 bar, of rigid rotors with PBE0-D3(BJ)'s unscaled harmonic vibrations. The entropy of modes under about 100 cm⁻¹ is damped by Grimme's formula. Only one conformer counts, so entropies and free energies of floppy molecules are rough. All the methods share these terms, and the spin–orbit shift.", "charges_and_bond_orders": "Intrinsic charges and spin populations come from the DFT code's own form of intrinsic atomic orbitals, and bond orders are Wiberg–Mayer indices in similar orbitals.", "spin_orbit_coupling": "Its shift is that of self-consistent two-component PBE0, in a triple-zeta basis with spin–orbit core potentials on heavy atoms. A light degenerate radical has its first-order lowering instead, and a free F, Cl or Br atom has its hydride's shift plus that lowering (an atom's from the DFT code's built-in PBE atom)."}, "check_against_measurements": "On 36 measured main-group bond enthalpies (nearly all to H, halogens or alkyls, and none of them to Ga or In), ωB97M-V is off by a mean of 10 kJ/mol (3.1%), and passes the marks that were set beforehand. Its changes between like molecules are 18% off, and 40 of the 40 clear ones have the right sign. The other methods' mean errors are PBE0-D3(BJ) 4.7% on 39, r²SCAN-D4 5.4% on 39, ωB97M(2) 3.3%, CCSD(T) 3.3% on 38. Cases that the two ωB97M functionals were probably fitted to don't count for those.", "check_of_the_search": "Of 139 random reactions that were searched again, with 2.5 times the effort and other random starts, 0 of 263 species and 2 of 32 saddles came out over 4 kJ/mol lower. The largest fall in a barrier was 41 kJ/mol (13%). The reaction enthalpies moved by a mean of 0.1 kJ/mol (0.04%). That leaves out 1 whose repeat hadn't ended.", "products_less_reactants": {"enthalpy_at_298_K_kJ_per_mol": {"ωB97M-V": 186.1, "PBE0-D3(BJ)": 205.6, "r²SCAN-D4": 201.9, "ωB97M(2)": 198.6, "CCSD(T)": 192.0}, "agreement": "The 5 values agree on its sign. They span 20 kJ/mol, or 10% of ωB97M-V's.", "its_parts_kJ_per_mol": {"ωB97M-V electronic energy": 220.3, "spin–orbit shift": -34.5, "PBE0-D3(BJ) zero-point energy": -1.6, "heating to 298 K": 1.9}, "PBE0-D3(BJ)_entropy_at_298_K_J_per_mol_K": 104, "ωB97M-V_Gibbs_energy_at_1_bar_kJ_per_mol": {"298 K": 155, "500 K": 133, "700 K": 110}, "D3(BJ)_dispersion's_part_of_PBE0's_value_kJ_per_mol": 8.1}, "the_broken_bond_in_PBE0-D3(BJ)": {"ligand": "I", "distances_Å": {"Sb–I": 2.699}, "bond_order": 1.07, "relaxed_force_constant_N_per_m": 152, "ligand's_intrinsic_charge_e": -0.17, "ligand's_Bader_charge_e": -0.34, "electronic_energy_to_part_the_unrelaxed_fragments_kJ_per_mol": 239, "their_relaxation_afterwards_kJ_per_mol": {"the rest": 0, "the ligand": 0}}, "ceilings_on_the_rate": {"method": "A rough ceiling, as no path was searched: the equilibrium constant, times the rate at which the two products would rejoin if every collision of hard spheres 5 Å across did so, and at most kT/h. A barrier to rejoining, a change of spin or the need to line up makes the real rate lower, perhaps by powers of ten. It's the forward rate alone, in the high-pressure limit, so a small molecule at a reactor's pressure can be far slower, and a surface far faster. The rates aren't checked against measurements, and an error of 10 kJ/mol changes one 8-fold at 300 °C. The methods share their entropies, whose error can be tenfold too, and isn't in the spread.", "200 °C": {"log10_of_the_rate_per_s": {"ωB97M-V": -5.4, "PBE0-D3(BJ)": -7.5, "r²SCAN-D4": -7.1, "ωB97M(2)": -6.8, "CCSD(T)": -6.0}, "spread_across_methods_in_powers_of_ten": 2.2, "in_ωB97M-V": {"set_by": "the products' parting", "ΔH_kJ_per_mol": 187, "log10_of_the_prefactor_of_exp(−ΔH/RT)_per_s": 15.3}}, "300 °C": {"log10_of_the_rate_per_s": {"ωB97M-V": -1.8, "PBE0-D3(BJ)": -3.5, "r²SCAN-D4": -3.2, "ωB97M(2)": -2.9, "CCSD(T)": -2.3}, "spread_across_methods_in_powers_of_ten": 1.8, "in_ωB97M-V": {"set_by": "the products' parting", "ΔH_kJ_per_mol": 188, "log10_of_the_prefactor_of_exp(−ΔH/RT)_per_s": 15.3}}, "400 °C": {"log10_of_the_rate_per_s": {"ωB97M-V": 0.8, "PBE0-D3(BJ)": -0.7, "r²SCAN-D4": -0.4, "ωB97M(2)": -0.2, "CCSD(T)": 0.3}, "spread_across_methods_in_powers_of_ten": 1.5, "in_ωB97M-V": {"set_by": "the products' parting", "ΔH_kJ_per_mol": 188, "log10_of_the_prefactor_of_exp(−ΔH/RT)_per_s": 15.4}}}, "species": [{"species": "SbI2", "name": "antimony diiodide", "formula": "I2Sb", "spin": "doublet", "⟨S²⟩_in_ωB97M-V": 0.755, "starts_relaxed": {"by the learned potential": 8, "by DFT, until clearly higher": 3}, "in_PBE0-D3(BJ)": {"bonds_to_the_centre": [{"ligand": "I", "count": 2, "distances_Å": {"Sb–I": 2.699}, "bond_order": 1.07, "relaxed_force_constant_N_per_m": 152, "ligand's_intrinsic_charge_e": -0.17}], "angles_degrees": {"I–Sb–I": [101]}, "centre's_charge_e": {"intrinsic": 0.35, "Bader": 0.68}, "centre's_intrinsic_spin_population": 0.88, "dipole_moment_D": 1.56, "highest_filled_level_eV": -6.16, "orbital_gap_eV": 2.69, "zero_point_energy_kJ_per_mol": 2.8, "entropy_at_298_K_J_per_mol_K": 345, "strongest_harmonic_infrared_bands_[cm⁻¹,km/mol]": [[204, 39]], "atoms_Å": "Sb 0.000 0.000 0.000; I -0.273 0.458 2.646; I 2.092 -1.706 0.006"}}, {"species": "SbI", "name": "antimony monoiodide", "formula": "ISb", "spin": "triplet", "⟨S²⟩_in_ωB97M-V": 2.006, "spins_tried": ["singlet", "triplet"], "starts_relaxed": {"by the learned potential": 18, "by DFT, until clearly higher": 2}, "in_PBE0-D3(BJ)": {"bonds_to_the_centre": [{"ligand": "I", "count": 1, "distances_Å": {"Sb–I": 2.682}, "bond_order": 1.19, "relaxed_force_constant_N_per_m": 162, "ligand's_intrinsic_charge_e": -0.15}], "centre's_charge_e": {"intrinsic": 0.15, "Bader": 0.34}, "centre's_intrinsic_spin_population": 1.88, "dipole_moment_D": 1.4, "highest_filled_level_eV": -6.26, "orbital_gap_eV": 3.21, "zero_point_energy_kJ_per_mol": 1.3, "entropy_at_298_K_J_per_mol_K": 268, "strongest_harmonic_infrared_bands_[cm⁻¹,km/mol]": [[211, 13]], "atoms_Å": "Sb 0.000 0.000 0.000; I 1.932 -0.524 -1.785"}}, {"species": "I", "name": "iodine atom", "formula": "I", "smiles": "[I]", "spin": "doublet", "⟨S²⟩_in_ωB97M-V": 0.753}], "run_times": ["search over shapes, conformers and spins, with the learned potential OrbMol-v2, 2 runs (2 to 3 atoms): 13 s each on 4 vCPUs (AMD EPYC).", "PBE0-D3(BJ) relaxations and vibrations, in the DFT code, 3 runs (1 to 3 atoms): 6 to 464 s each on 4 vCPUs (AMD EPYC).", "single points in four functionals, with PBE0's charges and bond orders, in the DFT code, 3 runs (1 to 3 atoms): 7 to 91 s each on 4 vCPUs (AMD EPYC).", "PBE0 single points without and with spin–orbit coupling, in the DFT code, 3 runs (1 to 3 atoms): 4 to 25 s each on 4 vCPUs (AMD EPYC).", "CCSD(T) in a triple-zeta basis, and MP2 in a quadruple-zeta one, in the DFT code, 2 runs (2 to 3 atoms): 16 to 58 s each on 8 vCPUs (AMD EPYC).", "CCSD(T) in a triple-zeta basis, and MP2 in a quadruple-zeta one, in the DFT code (1 atoms): 5 s on 4 vCPUs (AMD EPYC).", "PBE0-D3(BJ) single points of the two unrelaxed fragments, in the DFT code (2 atoms): 8 s on 4 vCPUs (AMD EPYC)."]}